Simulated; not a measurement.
{"property": "capture of carriers at a defect's level", "host": "polar orthorhombic HfO₂", "formula": "HfO2", "space_group": "Pca2_1", "defect": "Y on a site of Hf", "symbol": "Y_Hf", "level": "(0/-1)", "series": ["Capture at the levels of Y_Hf in polar orthorhombic HfO₂", "Capture at the (0/-1) level of Y_Hf in polar orthorhombic HfO₂, alone and with a neighbouring defect", "Capture at the (0/-1) level of defects on a site of Hf in polar orthorhombic HfO₂", "Capture at the (0/-1) level of Y on a cation's site, in several hosts"], "method": "Every value is calculated by DFT, and not measured, in our plane-wave PAW DFT code. Each is under its method's name: the screened hybrid HSE06; DD-r²SCAN, which is r²SCAN with a share of 1/ε∞ = 0.212 of unscreened exact exchange; the middle-range hybrid HISS; or plain r²SCAN, whose gap is too narrow. The cell has 144 sites, on r²SCAN's lattice, with one mean-value k-point and smooth cutoffs centred on 510 eV (HSE06 and HISS) and 540 eV (DD-r²SCAN and r²SCAN). Each charge's start came from a search of many sites, shapes and spins in r²SCAN and HSE06, on an earlier build. HSE06 relaxed those starts. To find two states that a downhill path joins, one charge's structure is then given the other charge and relaxed. Each method relaxed both states at those spins, and followed each along the line through the minima, with closed shells kept unpolarised. Lower electronic states were searched for at both minima's structures, and not at the other points. The points take a looser SCF tolerance than the default, which moved a test's energy by under 0.2 meV. Where the carrier leaves its orbital on the defect, the difference of the two curves is extended as a straight line. Levels have Kumagai and Oba's correction (Phys. Rev. B 89, 195205), and count from that method's own band edges. The ions beyond the cell are added, as a second vibration that a point charge displaces, to the relaxation energies, Huang–Rhys factors, light, barriers and cross-sections. Cross-sections follow Alkauskas, Yan and Van de Walle (Phys. Rev. B 90, 075202), on each method's anharmonic curves. All take HSE06's electron–phonon coupling with the bands within 26 meV of the edge, uncorrected for the cell's charge, and a point charge's Sommerfeld factor at HSE06's harmonic mean mass. That analysis is by our own code. There is no spin–orbit coupling, dispersion term, vibrational entropy or narrowing of the gap by vibrations.", "lab_check": {"result": "This kind missed most of the marks that were set before it was compared with measurements. Only its levels passed. The figures are HSE06's, mostly for Si, Ge and GaN, and no gate oxide or silicon nitride was checked.", "levels": "Passed in HSE06 and DD-r²SCAN, and missed in the other two. 55 of 57 were found, and missed by 0.13 eV on average (10% of the gap), and by up to 0.67. DD-r²SCAN's missed by 0.13, HISS's by 0.18 and r²SCAN's by 0.28. Differences within a host missed by 0.14 eV, which is 90% of their mean size, though those over 0.2 eV had the right sign in 93% of pairs. The only three in oxides (Ga₂O₃ and ZnO) were all about 0.4 eV too shallow (34 to 71% of their depth). HSE06's gaps of GaN and AlN are 8% too narrow, and the other hybrids' 5 to 16% too wide. Oxides' gaps may be further off.", "relaxation_energies": "Missed. 20 were too large by 0.17 eV on average (53% of the measured mean), as an offset and not a factor, and the other hybrids' were larger still. In GaN about 0.07 eV of that comes from how the measured ones are defined. Changes within a host were good to 28%, and those over 0.1 eV had the right sign in 96% of pairs. Ten phonon energies were 37% too low, largely as they leave out the ions beyond the cell.", "light": "Missed. All 16 energies were too low, by 0.45 eV on average (17%; DD-r²SCAN's missed by 12% and HISS's by 11%) and by up to 1.3 in ZnO, though changes over 0.2 eV within a host all had the right sign. Ten widths in GaN were within 11% on average, but their order was unreliable.", "cross_sections": "Missed badly. 30 of 44 got a value. The 16 that release under three times their relaxation energy were off by a median factor of 10, and by up to 10⁵. The other 14 were off by a median factor of about 6,000, and by up to 10¹⁰ or more, nearly all too low, as were all 7 at attractive centres.", "barriers": "Missed. The cross-sections' own had a value for only 11, which missed by 0.02 eV on average, or as much as their size. Of the 16 classical barriers on the curves, 8 were under 0.1 eV, and the rest were 0.12 to 2.3 eV. So a high barrier or a small cross-section here doesn't show that the real capture is slow."}, "known_error": "A random sample, of 69 levels of 25 defects, was repeated in HSE06 in a cell about twice as large, at one k-point. In gaps over 2 eV the levels moved by 0.3% of the gap on average, the relaxation energies by 1.5% of their mean and the barriers by 5% of theirs. In narrower gaps those were 1.3%, 7% and 27%, the last mostly in a few cases. Cross-sections typically moved under twofold, but at worst by over 10⁵ (in Ge). By the later, fuller set of those repeats, about one in nine distances between the minima, and one in seven Huang–Rhys factors, moved by 10% or more. Searching 26 crossings in all coordinates changed their barriers by about 20% of their mean, and lowered 5 by over 0.1 eV. In a small cell, VASP's HSE06 repeated 172 sums of the two relaxation energies to 0.3% of their mean in the wider gaps, and to 0.5% in the narrower. In one more it ended in another electronic state, and was 55% higher. A barrier that rests on an extended curve is rough. Searching 61 defects again, with three times the random moves, found a lower state at 7 of their 183 stable charges (4%).", "definitions": "Q is the mass-weighted distance along the straight line from the higher charge's minimum (x = 0) to the lower's (x = 1). A charge's relaxation energy is its energy at the other's structure above its own minimum. Its phonon energy is from the cell's curvature along Q about that minimum, and its Huang–Rhys factor counts the phonons in its relaxation. A barrier on the curves is the least classical energy at which the two states meet, with the carrier at its band's edge. Tunnelling or a crossing off the line can make a real activation energy far lower, and a repulsive centre's field adds to it. Marcus's is (released − λ)²/4λ, for the mean relaxation energy λ, where the two are within twofold. A capture is inverted if it releases more than the final charge's relaxation energy. Light's energies are vertical ones, between the level and that band's edge. They're given where they lie in the gap and both charges keep the carrier on the defect, and don't show that it glows. A width is at half height, for a Gaussian. It takes one vibration along the line for all those in the cell, and so is narrower than they would give wherever soft and stiff ones both take part. A cross-section is for direct capture by many phonons alone, into one final structure, and is the coefficient over √(3kT/m), with the density-of-states mass. It leaves out capture through excited or hydrogen-like states, other vibrations, Auger capture and light, so a real one can be far larger. The carrier is taken to be in its band, though many oxides trap holes by themselves. A host's atom between the sites, with an empty site beside it, has sometimes just swung aside by about 1 Å, with its bonds whole. A small v is a vacancy.", "notes_with_values_in_HSE06_unless_they_name_another_method": ["Some of these results are doubtful; see the notes after them."], "band_gap_eV": {"HSE06": 6.09, "DD-r²SCAN": 6.88, "HISS": 6.97, "r²SCAN": 4.94}, "level_above_valence_band_eV": {"HSE06": 0.6, "DD-r²SCAN": 1.0, "HISS": 1.04, "r²SCAN": 0.02}, "distance_between_the_minima_u½Å": {"HSE06": 3.28, "DD-r²SCAN": 3.41, "HISS": 3.52, "r²SCAN": 2.65}, "longest_move_of_an_atom_Å": {"HSE06": 0.2, "DD-r²SCAN": 0.16, "HISS": 0.16, "r²SCAN": 0.13}, "part_of_each_relaxation_energy_from_ions_beyond_the_cell_eV": 0.29, "states": [{"charge": 0, "net_spin_μB": 1, "relaxation_is_a_rough_one_from_an_extended_curve_in": "HSE06, DD-r²SCAN and r²SCAN", "relaxation_energy_eV": {"HSE06": 0.98, "DD-r²SCAN": 1.11, "HISS": 1.24, "r²SCAN": 0.76}, "phonon_energy_meV": {"HSE06": 25, "DD-r²SCAN": 26, "HISS": 26, "r²SCAN": 19}, "Huang_Rhys_factor": {"HSE06": 30.0, "DD-r²SCAN": 36.0, "HISS": 39.0, "r²SCAN": 27.0}}, {"charge": -1, "net_spin_μB": 0, "structure_in_HSE06": "One Y lies on a 7-fold site of Hf, with 7 O at 2.15 to 2.34 Å.", "relaxation_energy_eV": {"HSE06": 1.38, "DD-r²SCAN": 1.36, "HISS": 1.43, "r²SCAN": 0.95}, "phonon_energy_meV": {"HSE06": 29, "DD-r²SCAN": 28, "HISS": 28, "r²SCAN": 28}, "Huang_Rhys_factor": {"HSE06": 41.0, "DD-r²SCAN": 41.0, "HISS": 44.0, "r²SCAN": 27.0}}], "electron_capture": {"reaction": "Y_Hf(0) + e⁻ → Y_Hf(-1)", "centre": "neutral", "energy_released_eV": {"HSE06": 5.49, "DD-r²SCAN": 5.88, "HISS": 5.93, "r²SCAN": 4.92}, "barrier_on_the_curves_eV": {"DD-r²SCAN": "over 2.5", "HISS": "over 2.5"}, "Marcus's_barrier_eV": {"HSE06": "over 2.5", "DD-r²SCAN": "over 2.5", "HISS": "over 2.5", "r²SCAN": "over 2.5"}, "emitted_light_eV": {"HSE06": 4.11, "DD-r²SCAN": 4.52, "HISS": 4.5, "r²SCAN": 3.97}, "its_width_at_0_K_eV": {"HSE06": 0.58, "DD-r²SCAN": 0.55, "HISS": 0.55, "r²SCAN": 0.53}, "doubts_on_the_cross_section": "In HSE06 the capture releases over three times its relaxation energy, where one vibration gives far too little, and other routes usually take over.", "direct_multiphonon_cross_section_at_300_K_cm²": {"HSE06": "under 1e-24", "DD-r²SCAN": "under 1e-24", "HISS": "under 1e-24", "r²SCAN": "under 1e-24"}, "in_HSE06": {"coupling_eV_per_u½Å": 0.0052, "coupling_taken_at": "Y_Hf(0)", "Sommerfeld_factor_at_300_K": 1.0}}, "hole_capture": {"reaction": "Y_Hf(-1) + h⁺ → Y_Hf(0)", "centre": "attractive", "energy_released_eV": {"HSE06": 0.6, "DD-r²SCAN": 1.0, "HISS": 1.04, "r²SCAN": 0.02}, "barrier_rests_on_an_extended_curve_in": "HSE06, DD-r²SCAN, HISS and r²SCAN", "barrier_on_the_curves_eV": {"HSE06": 0.05, "DD-r²SCAN": 0.0, "HISS": 0.01}, "Marcus's_barrier_eV": {"HSE06": 0.07, "DD-r²SCAN": 0.01, "HISS": 0.02, "r²SCAN": 0.2}, "absorbed_light_that_frees_the_carrier_eV": {"HSE06": 1.98, "DD-r²SCAN": 2.36, "HISS": 2.47, "r²SCAN": 0.97}, "doubts_on_the_cross_section": "A value over 1.2e-14 cm² passes what s-wave scattering allows at 300 K, so it only shows that the capture is very fast.", "direct_multiphonon_cross_section_at_300_K_cm²": {"HSE06": 1.1e-13, "DD-r²SCAN": 5e-13, "HISS": 3.2e-13, "r²SCAN": 2.5e-16}, "its_range_among_the_hybrids_in_decades": 0.7, "in_HSE06": {"coupling_eV_per_u½Å": 0.035, "coupling_taken_at": "Y_Hf(0)", "Sommerfeld_factor_at_300_K": 10.0, "coefficient_at_300_K_cm³_per_s": 6.7e-07, "cross_section_cm²": {"150 K": 1.5e-13, "450 K": 8.7e-14}, "its_activation_energy_near_300_K_eV": -0.01}}, "agreement_between_methods": {"the_level_lies": {"in the gap's lower half": "HSE06, DD-r²SCAN, HISS and r²SCAN"}, "the_lower_barrier_on_the_curves_is": {"the hole's": "HSE06, DD-r²SCAN, HISS and r²SCAN"}, "the_electron's_capture_is": {"inverted": "HSE06, DD-r²SCAN, HISS and r²SCAN"}, "the_hole's_capture_is": {"not inverted": "HSE06, DD-r²SCAN, HISS and r²SCAN"}, "range_of_λ_among_the_hybrids_as_percent_of_its_mean": 12}, "atoms_in_HSE06": {"orbital_that_takes_the_carrier": "By Löwdin's projections at x = 0.5 and one k-point, which can make like atoms differ, it has 45% on O8 (mostly p), 30% on O7 (mostly p) and 5% on O12 (mostly p), and 12% on the half of the atoms that is furthest from the defect.", "bonds_and_near_distances_that_change_most_Å_from_0_to_-1": ["O7–O8 2.35 → 2.68", "O7–Y1 2.430 → 2.261", "Hf4–O8 2.250 → 2.126", "O8–Hf3 2.125 → 2.031", "O10–Hf2 2.155 → 2.240", "Hf3–O11 2.151 → 2.232", "O9–Hf1 2.189 → 2.256"], "columns": "atom | place at x = 0, in Å from the defect's middle | move to x = 1, in Å | moments at x = 0 and 1, in μB | Bader charges likewise", "nearest_atoms": ["Y1 | 0.00 0.00 0.00 | 0.01 0.02 0.00 | 0.01 0.00 | 2.27 2.27", "O1 | 0.84 1.81 -0.78 | 0.06 -0.01 -0.03 | 0.01 0.00 | -1.39 -1.39", "O2 | 1.43 -1.05 1.29 | 0.01 -0.01 0.01 | 0.00 0.00 | -1.40 -1.40", "O3 | -0.61 1.03 1.92 | 0.01 -0.02 0.03 | 0.00 0.00 | -1.39 -1.39", "O4 | -1.17 -1.41 -1.34 | 0.02 -0.03 0.01 | 0.00 0.00 | -1.41 -1.41", "O5 | -1.30 -1.41 1.29 | 0.01 -0.01 0.01 | 0.00 0.00 | -1.40 -1.40", "O6 | 1.61 -1.06 -1.33 | 0.01 0.00 0.00 | 0.00 0.00 | -1.40 -1.40", "O7 | -2.04 1.05 -0.80 | 0.20 -0.02 -0.01 | 0.35 0.00 | -1.17 -1.39", "Hf1 | -2.35 -0.04 -2.60 | 0.04 0.03 0.06 | 0.00 0.00 | 2.78 2.78", "Hf2 | -2.63 2.80 0.03 | -0.03 -0.12 -0.06 | -0.01 0.00 | 2.76 2.77", "O8 | -4.31 1.62 -0.74 | -0.12 0.08 0.02 | 0.54 0.00 | -1.04 -1.38", "Hf3 | -5.30 -0.11 0.00 | 0.03 0.10 -0.02 | 0.00 0.00 | 2.78 2.78", "O9 | -3.89 -1.00 -3.83 | 0.00 0.01 0.01 | 0.00 0.00 | -1.40 -1.40", "O10 | -3.89 4.06 1.25 | 0.00 -0.01 0.00 | 0.00 0.00 | -1.40 -1.40", "Hf4 | -4.93 2.70 -2.62 | 0.00 -0.03 0.07 | 0.01 0.00 | 2.77 2.78", "O11 | -6.50 -1.38 1.24 | -0.01 0.02 0.00 | 0.00 0.00 | -1.40 -1.40", "O12 | -6.95 1.00 -0.75 | -0.08 -0.02 0.01 | 0.04 0.00 | -1.37 -1.39"]}, "curves_in_HSE06": {"columns": "x | Q in u½Å | the cell's energy in eV above its own minimum, of Y_Hf(0) | of Y_Hf(-1). Brackets mark a point that the curve leaves out, as one charge's electrons are changing their state there or before it, and a dash one that wasn't obtained.", "points": ["-1.60 | -5.25 | 2.629 | 7.882", "-1.21 | -3.97 | 1.422 | 5.602", "-0.82 | -2.68 | 0.618 | 3.720", "-0.42 | -1.39 | 0.157 | 2.239", "0.00 | 0.00 | 0.000 | 1.091", "0.25 | 0.82 | 0.050 | 0.610", "0.50 | 1.64 | 0.191 | 0.270", "0.75 | 2.46 | 0.396 | 0.067", "1.00 | 3.28 | (0.548) | 0.000", "1.36 | 4.46 | (0.685) | 0.139", "1.75 | 5.73 | (1.118) | 0.601", "2.14 | 7.02 | – | 1.403", "2.55 | 8.36 | – | 2.605"]}, "host_crystal": {"primitive_cell_Å": ["0.0000 5.0301 0.0000", "0.0000 0.0000 5.0588", "5.2461 0.0000 0.0000"], "supercell_matrix": [[-2, 1, -1], [1, -2, -1], [-1, -2, 1]], "nearest_image_Å": 12.4, "means_over_directions_in_r²SCAN": {"optical_permittivity": 4.71, "static_permittivity": 21.6, "mean_longitudinal_optical_phonon_meV": 81}, "masses_of_one_band_and_valley_in_HSE06": {"electron": {"density_of_states": 1.9, "harmonic_mean": 1.8}, "hole": {"density_of_states": 3.5, "harmonic_mean": 1.9}}}, "notes_on_the_results": {"notes_with_values_in_HSE06_unless_they_name_another_method": ["The search for starts, in HSE06 or r²SCAN, met a state well under its own lowest Y_Hf(0), at this charge or another, in which the host had rearranged further or another defect had formed. That state wasn't taken as a start.", "In HISS the carrier changes its orbital on the defect between the minima. The curves keep to one orbital, so barriers beyond that change are less sure.", "With no defect, this host traps two holes in HSE06 as an O–O bond, and this level is little deeper than that, if at all. "]}, "run_times": ["HSE06 relaxation and search for lower electronic states in our DFT code, 3 runs (144 atoms): 25 to 32 s each on one H200.", "HSE06 in our DFT code: both charges' relaxations, the points of both curves, and the searches for lower electronic states (144 atoms): 215 s on one H200.", "HSE06 relaxation of the perfect supercell, and band edges in the primitive cell, in our DFT code (144 atoms): 20 s on one H200.", "HSE06 electron–phonon couplings with the band edges in our DFT code (144 atoms): 124 s on one H200.", "DD-r²SCAN in our DFT code: both charges' relaxations, the points of both curves, and the searches for lower electronic states (144 atoms): 292 s on one H200.", "DD-r²SCAN relaxation of the perfect supercell, and band edges in the primitive cell, in our DFT code (144 atoms): 23 s on one H200.", "HISS in our DFT code: both charges' relaxations, the points of both curves, and the searches for lower electronic states (144 atoms): 318 s on one H100.", "HISS relaxation of the perfect supercell, and band edges in the primitive cell, in our DFT code (144 atoms): 46 s on one H200.", "r²SCAN in our DFT code: both charges' relaxations, the points of both curves, and the searches for lower electronic states (144 atoms): 651 s on 32 vCPUs (AMD EPYC).", "r²SCAN relaxation of the perfect supercell, and band edges in the primitive cell, in our DFT code (144 atoms): 34 s on 32 vCPUs (AMD EPYC)."]}